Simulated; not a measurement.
{"material": "amorphous Al₀.₉Ga₀.₁O₁.₅ on InAlAs₂", "family": "amorphous insulators on silicon, germanium and other cubic channels", "design": {"channel": "InAlAs2", "host": "Al", "guest": "Ga", "share": 0.1, "nitrogen": 0}, "what": "one periodic stack of amorphous Al₀.₉Ga₀.₁O₁.₅ and InAlAs₂(001), with two interfaces", "formula": "Al85Ga7In24As40O114", "method": "A stack is periodic, with two abrupt interfaces on InAlAs₂(001), and has no native oxide, interlayer, hydrogen or fixed charge. Both of the channel's faces end in Al and In. The insulator has just enough extra anions to take the electrons of the faces' cut bonds. The channel is an unstrained, ordered cell of eight atoms, and not a random alloy. The insulator was melted and quenched between the faces by the learned potential PET-MAD, with every mass set to 25 u, under restraints that keep the channel whole, its back bonds free of anions, the anions apart and the film unpolarised. Then r²SCAN relaxed it for up to about eight steps at one k-point, with the channel's inner planes held, and lined up the two sides by the potentials at their atoms. The insulator's edges are medians over 6 cells of the glass alone, which PET-MAD quenched and r²SCAN relaxed. They are from PBE0 with 1/ε∞ of exact exchange, in one snapshot of PET-MAD's zero-point and 300 K vibrations. The channel's edges are HSE06's at r²SCAN's lattice, with the valence edge raised as spin–orbit coupling raises r²SCAN's. The code is our DFT code, but for the channel's lattice and spin–orbit shift and the glass's ε∞, which are VASP's.", "check_against_measurements": {"summary": "This method failed its check, against internal photoemission from one group on 12 channels and photoemission from seven groups on silicon. Between channels, a change in the insulator's conduction edge over the channel's valence edge was 0.68 eV off (root mean square), where 0.5 was allowed and predicting no change gives 0.70. A change of insulator was 0.69 eV off for electrons, against 0.64, and 0.87 for holes, against 0.92. Without silica, both were about twice as far off as predicting no change. Against internal photoemission, the conduction edges of insulators other than silica lay 0.5 eV too low on silicon, on average, and 0.5 eV too high on germanium. Barriers for holes were 0.7 eV too high on average, and Al₂O₃'s and HfO₂'s on silicon 0.9 to 2.3 eV too high. Nine of the alloy channels weren't compared, SiGe among them. The channel's gap, which the barrier for electrons subtracts, is unchecked, as are the density, the permittivity and the bonds.", "properties": {}}, "caveats": ["The potential feels no long-range field, and it sets where the ions near the interface end up, and so the interface's dipole. Melting eight pairs again in r²SCAN moved their mean barriers by up to 0.7 eV, and the standard errors leave that out.", "A stack has a gap if r²SCAN gives it over 0.3 eV at its one k-point. The others are averaged in, and the mean is unsound if they are the majority.", "By our own rule, a cell is partly crystallised if its cations' strongest Bragg peak is over half a perfect crystal's. Glassy ones have 0.15 to 0.4 of it, and some lie between.", "The hybrid's gaps of these glasses can miss those of real films by about 2 eV either way. Silica's is 9.9 eV against a measured 8.9 (Afanas'ev and Stesmans, 2000)."], "against_photoemission": "This very pair wasn't compared. In the check's Al₂O₃ on InAlAs₂, the insulator's conduction edge over the channel's valence edge is 0.50 eV below one group's measured value, and the barrier for holes is 1.56 eV above what follows from that group's gap of the insulator. This design may miss by another amount.", "this_stack": {"electron_barrier_ev": 1.872, "hole_barrier_ev": 3.563, "r2scan_gap_at_one_k_point_ev": 1.942}, "mean_of_all_stacks": {"electron_barrier_ev": 1.444, "hole_barrier_ev": 3.992, "percent_with_a_gap": 100.0}, "partly_crystallised": false, "strongest_bragg_peak_of_the_cations": 0.139, "mean_atom_of_the_channel_faces": {"bonds_to_insulator_anions": 2.125, "bonds_to_insulator_cations": 0.375, "bonds_along_the_face": 0.0, "share_with_under_four_bonds": 0.062}, "largest_force_left_ev_angstrom": 0.038, "quench_ps": 13.8, "structure_from_learned_potential": {"lattice_angstrom": [[11.771, 0.0, 0.0], [0.0, 11.771, 0.0], [0.0, 0.0, 33.723]], "sites_fractional": [["Al", 0.0532, 0.0242, 0.4354], ["In", 0.2678, 0.2752, 0.4248], ["Al", 0.9807, 0.4904, 0.4429], ["In", 0.276, 0.7912, 0.4346], ["Al", 0.4946, 0.9905, 0.4457], ["In", 0.772, 0.2727, 0.4253], ["Al", 0.4953, 0.5026, 0.4303], ["In", 0.7241, 0.7153, 0.4386], ["As", 0.1078, 0.3904, 0.3919], ["As", 0.4068, 0.1277, 0.3952], ["As", 0.1237, 0.8834, 0.389], ["As", 0.3852, 0.6408, 0.3914], ["As", 0.6182, 0.3814, 0.388], ["As", 0.8996, 0.1213, 0.3932], ["As", 0.6126, 0.874, 0.3979], ["As", 0.8898, 0.6291, 0.3958], ["Al", 0.0036, 0.2538, 0.349], ["In", 0.2622, 0.0115, 0.3488], ["Al", 0.0028, 0.7522, 0.3496], ["In", 0.251, 0.5086, 0.3494], ["Al", 0.5065, 0.2509, 0.3479], ["In", 0.751, 0.9999, 0.3516], ["Al", 0.5041, 0.7565, 0.3488], ["In", 0.7587, 0.509, 0.348], ["As", 0.1142, 0.125, 0.3054], ["As", 0.3858, 0.375, 0.3054], ["As", 0.1142, 0.625, 0.3054], ["As", 0.3858, 0.875, 0.3054], ["As", 0.6142, 0.125, 0.3054], ["As", 0.8858, 0.375, 0.3054], ["As", 0.6142, 0.625, 0.3054], ["As", 0.8858, 0.875, 0.3054], ["Al", 0.0, 0.0, 0.2618], ["In", 0.25, 0.25, 0.2618], ["Al", 0.0, 0.5, 0.2618], ["In", 0.25, 0.75, 0.2618], ["Al", 0.5, 0.0, 0.2618], ["In", 0.75, 0.25, 0.2618], ["Al", 0.5, 0.5, 0.2618], ["In", 0.75, 0.75, 0.2618], ["As", 0.1142, 0.375, 0.2182], ["As", 0.3858, 0.125, 0.2182], ["As", 0.1142, 0.875, 0.2182], ["As", 0.3858, 0.625, 0.2182], ["As", 0.6142, 0.375, 0.2182], ["As", 0.8858, 0.125, 0.2182], ["As", 0.6142, 0.875, 0.2182], ["As", 0.8858, 0.625, 0.2182], ["Al", 0.0, 0.25, 0.1745], ["In", 0.25, 0.0, 0.1745], ["Al", 0.0, 0.75, 0.1745], ["In", 0.25, 0.5, 0.1745], ["Al", 0.5, 0.25, 0.1745], ["In", 0.75, 0.0, 0.1745], ["Al", 0.5, 0.75, 0.1745], ["In", 0.75, 0.5, 0.1745], ["As", 0.1142, 0.125, 0.1309], ["As", 0.3858, 0.375, 0.1309], ["As", 0.1142, 0.625, 0.1309], ["As", 0.3858, 0.875, 0.1309], ["As", 0.6142, 0.125, 0.1309], ["As", 0.8858, 0.375, 0.1309], ["As", 0.6142, 0.625, 0.1309], ["As", 0.8858, 0.875, 0.1309], ["Al", 0.0036, 0.9983, 0.0881], ["In", 0.2539, 0.2463, 0.089], ["Al", 0.0016, 0.4985, 0.0909], ["In", 0.2551, 0.7477, 0.0829], ["Al", 0.5042, 0.9985, 0.0853], ["In", 0.7392, 0.2526, 0.0847], ["Al", 0.4987, 0.4972, 0.0839], ["In", 0.7537, 0.7477, 0.0867], ["As", 0.1189, 0.3802, 0.0503], ["As", 0.3847, 0.1243, 0.0453], ["As", 0.1158, 0.8811, 0.0397], ["As", 0.3831, 0.6147, 0.0349], ["As", 0.6007, 0.3703, 0.0373], ["As", 0.8828, 0.1156, 0.0474], ["As", 0.6246, 0.8659, 0.0368], ["As", 0.8973, 0.6203, 0.0469], ["Al", 0.9892, 0.2625, 0.0123], ["In", 0.2558, 0.0071, 0.997], ["Al", 0.0141, 0.7349, 0.0003], ["In", 0.2153, 0.4949, 0.9922], ["Al", 0.4376, 0.2669, 0.9927], ["In", 0.7897, 0.97, 0.996], ["Al", 0.5468, 0.701, 0.9971], ["In", 0.7699, 0.4862, 0.0045], ["Al", 0.3073, 0.1744, 0.6229], ["Al", 0.0535, 0.6309, 0.5919], ["O", 0.7506, 0.216, 0.7672], ["O", 0.5221, 0.5632, 0.5355], ["O", 0.8412, 0.6774, 0.7665], ["O", 0.7501, 0.3259, 0.8474], ["O", 0.5071, 0.1885, 0.9578], ["Al", 0.7229, 0.5833, 0.6462], ["Ga", 0.6188, 0.6374, 0.5063], ["O", 0.9313, 0.7109, 0.8811], ["Al", 0.2057, 0.8099, 0.7966], ["Al", 0.2683, 0.303, 0.7717], ["O", 0.8291, 0.0519, 0.9466], ["O", 0.0574, 0.396, 0.6719], ["O", 0.8063, 0.0456, 0.5307], ["Al", 0.144, 0.1883, 0.4946], ["O", 0.2822, 0.8495, 0.8433], ["Al", 0.1088, 0.1786, 0.8622], ["Al", 0.4789, 0.5066, 0.8622], ["O", 0.1261, 0.6674, 0.9732], ["Al", 0.1168, 0.375, 0.6218], ["O", 0.5692, 0.1036, 0.7265], ["O", 0.9954, 0.9792, 0.7426], ["Al", 0.5318, 0.0587, 0.5854], ["O", 0.778, 0.3539, 0.6186], ["O", 0.2755, 0.5338, 0.5031], ["Al", 0.1286, 0.9325, 0.7364], ["Al", 0.3592, 0.5132, 0.7255], ["Al", 0.9438, 0.4899, 0.677], ["O", 0.7837, 0.5879, 0.8394], ["O", 0.7672, 0.9856, 0.7657], ["O", 0.3536, 0.4557, 0.6766], ["O", 0.1481, 0.7824, 0.7423], ["O", 0.0202, 0.1682, 0.671], ["Al", 0.4957, 0.1222, 0.7739], ["Al", 0.9267, 0.8355, 0.6415], ["O", 0.3119, 0.3387, 0.9756], ["Al", 0.155, 0.9137, 0.8642], ["Al", 0.1536, 0.0229, 0.5674], ["Al", 0.0119, 0.347, 0.7908], ["Ga", 0.9435, 0.1454, 0.9367], ["Al", 0.9508, 0.0469, 0.5185], ["O", 0.8883, 0.812, 0.6953], ["O", 0.6151, 0.4885, 0.6662], ["Al", 0.8644, 0.6822, 0.7172], ["O", 0.4949, 0.9446, 0.8937], ["O", 0.2371, 0.665, 0.6698], ["O", 0.1208, 0.6823, 0.5488], ["Al", 0.4966, 0.0363, 0.8543], ["Al", 0.5333, 0.3943, 0.7792], ["Al", 0.7584, 0.9904, 0.8187], ["O", 0.8927, 0.3805, 0.4596], ["O", 0.8363, 0.3532, 0.5493], ["O", 0.8665, 0.5462, 0.6366], ["Ga", 0.1732, 0.7477, 0.929], ["Al", 0.6217, 0.6323, 0.927], ["O", 0.3676, 0.9343, 0.4688], ["O", 0.1547, 0.5216, 0.6118], ["O", 0.4418, 0.968, 0.5463], ["O", 0.5483, 0.251, 0.7958], ["Ga", 0.8721, 0.098, 0.6604], ["O", 0.9911, 0.1197, 0.8863], ["O", 0.4279, 0.5582, 0.6183], ["O", 0.7536, 0.2236, 0.4853], ["O", 0.8841, 0.5387, 0.9423], ["Al", 0.0519, 0.6955, 0.8516], ["Al", 0.6963, 0.4675, 0.8522], ["O", 0.5895, 0.0253, 0.4857], ["Al", 0.9559, 0.4079, 0.9438], ["O", 0.9086, 0.7791, 0.9678], ["Al", 0.1677, 0.5535, 0.7896], ["O", 0.8308, 0.1214, 0.607], ["O", 0.6528, 0.4277, 0.7477], ["O", 0.267, 0.2235, 0.8175], ["O", 0.4272, 0.3303, 0.5241], ["O", 0.6087, 0.5149, 0.8938], ["O", 0.1946, 0.2544, 0.7255], ["O", 0.5926, 0.592, 0.453], ["Ga", 0.4144, 0.0893, 0.9331], ["Al", 0.8223, 0.4795, 0.5869], ["O", 0.1993, 0.0656, 0.6155], ["O", 0.6005, 0.1731, 0.553], ["Al", 0.8769, 0.2986, 0.5034], ["O", 0.1497, 0.1314, 0.4459], ["Al", 0.2804, 0.1363, 0.7116], ["Al", 0.4807, 0.4186, 0.6488], ["Al", 0.6221, 0.5467, 0.717], ["O", 0.7369, 0.7095, 0.9092], ["Ga", 0.7073, 0.335, 0.6668], ["O", 0.5721, 0.4709, 0.8217], ["O", 0.7762, 0.6319, 0.4953], ["O", 0.5248, 0.3807, 0.5984], ["O", 0.1769, 0.0524, 0.8459], ["O", 0.1718, 0.7494, 0.4804], ["O", 0.1532, 0.4023, 0.7885], ["Al", 0.193, 0.2662, 0.9478], ["O", 0.5278, 0.7406, 0.9462], ["O", 0.6005, 0.791, 0.4994], ["O", 0.0207, 0.5664, 0.4856], ["O", 0.3535, 0.1524, 0.7558], ["O", 0.5672, 0.0608, 0.6356], ["O", 0.2646, 0.1274, 0.9512], ["Al", 0.7256, 0.1063, 0.7301], ["O", 0.646, 0.5981, 0.9777], ["O", 0.4189, 0.1478, 0.879], ["Al", 0.5246, 0.1415, 0.675], ["O", 0.2255, 0.1012, 0.5278], ["O", 0.3857, 0.3973, 0.8648], ["O", 0.2235, 0.9559, 0.7757], ["Al", 0.912, 0.646, 0.5174], ["O", 0.7903, 0.0102, 0.6946], ["O", 0.8248, 0.4239, 0.6992], ["Al", 0.4367, 0.8466, 0.9269], ["O", 0.9723, 0.2873, 0.7451], ["O", 0.0306, 0.593, 0.8124], ["O", 0.3851, 0.3975, 0.7614], ["O", 0.008, 0.3099, 0.597], ["O", 0.2467, 0.6649, 0.8096], ["O", 0.6209, 0.0673, 0.8246], ["O", 0.8132, 0.1237, 0.8369], ["O", 0.9465, 0.7875, 0.5178], ["O", 0.4145, 0.163, 0.5886], ["Al", 0.7871, 0.9861, 0.5819], ["O", 0.0588, 0.1958, 0.9709], ["Al", 0.145, 0.6631, 0.709], ["O", 0.242, 0.3019, 0.6247], ["O", 0.4877, 0.5823, 0.7313], ["O", 0.8946, 0.3574, 0.9894], ["O", 0.3237, 0.7583, 0.9154], ["O", 0.9957, 0.6058, 0.7058], ["Al", 0.8756, 0.6828, 0.9303], ["Al", 0.104, 0.0498, 0.6565], ["Al", 0.1598, 0.6139, 0.5044], ["Al", 0.7902, 0.7325, 0.8608], ["Al", 0.2783, 0.0672, 0.8056], ["O", 0.1919, 0.02, 0.6982], ["Al", 0.4905, 0.274, 0.5636], ["O", 0.5505, 0.2907, 0.6705], ["O", 0.1197, 0.8844, 0.9128], ["O", 0.0105, 0.2678, 0.834], ["O", 0.8865, 0.4333, 0.7873], ["Al", 0.871, 0.2625, 0.5924], ["O", 0.3947, 0.407, 0.4468], ["O", 0.926, 0.5714, 0.5639], ["Ga", 0.8086, 0.3495, 0.7471], ["O", 0.4227, 0.0302, 0.809], ["O", 0.987, 0.9696, 0.6496], ["O", 0.3936, 0.9483, 0.9618], ["O", 0.019, 0.7316, 0.6263], ["O", 0.6419, 0.961, 0.5669], ["Al", 0.5695, 0.9118, 0.5248], ["O", 0.9919, 0.1956, 0.5073], ["Al", 0.886, 0.2304, 0.8641], ["O", 0.2174, 0.3115, 0.4849], ["Al", 0.8829, 0.577, 0.7994], ["Al", 0.3171, 0.975, 0.5177], ["O", 0.2185, 0.5604, 0.7396], ["O", 0.9025, 0.2985, 0.912], ["O", 0.7291, 0.6414, 0.6954], ["O", 0.37, 0.1459, 0.671], ["O", 0.6857, 0.5628, 0.5954], ["Al", 0.2888, 0.5595, 0.6399], ["O", 0.0773, 0.827, 0.8278], ["O", 0.7699, 0.2084, 0.6894], ["O", 0.2051, 0.8988, 0.542], ["Al", 0.6932, 0.2093, 0.8171], ["Al", 0.3057, 0.707, 0.8627], ["Al", 0.0901, 0.8187, 0.5195], ["O", 0.0108, 0.0147, 0.5634], ["O", 0.4359, 0.6428, 0.8617], ["Al", 0.6821, 0.1208, 0.5134], ["Al", 0.5361, 0.5268, 0.5833], ["O", 0.165, 0.6566, 0.8821], ["O", 0.8181, 0.8692, 0.6095], ["O", 0.108, 0.4046, 0.9491], ["Al", 0.3313, 0.2656, 0.8658], ["O", 0.0233, 0.9706, 0.4821], ["Al", 0.0582, 0.2763, 0.704], ["Al", 0.8662, 0.9293, 0.7291], ["O", 0.7655, 0.8576, 0.8383], ["O", 0.2012, 0.2575, 0.8931], ["Al", 0.3343, 0.4039, 0.4961]]}, "structure_after_r2scan": {"lattice_angstrom": [[11.771, 0.0, 0.0], [0.0, 11.771, 0.0], [0.0, 0.0, 33.723]], "sites_fractional": [["Al", 0.031, 0.0287, 0.4326], ["In", 0.2583, 0.2649, 0.4251], ["Al", 0.9758, 0.4849, 0.4439], ["In", 0.265, 0.7884, 0.4373], ["Al", 0.4859, 0.9851, 0.4472], ["In", 0.7629, 0.2715, 0.4261], ["Al", 0.4879, 0.4988, 0.431], ["In", 0.7214, 0.7075, 0.4373], ["As", 0.1043, 0.3874, 0.3926], ["As", 0.4023, 0.1229, 0.3959], ["As", 0.116, 0.8809, 0.3908], ["As", 0.3785, 0.6414, 0.3932], ["As", 0.6113, 0.38, 0.3883], ["As", 0.8896, 0.128, 0.3899], ["As", 0.6086, 0.8701, 0.3992], ["As", 0.8891, 0.6247, 0.3959], ["Al", 0.002, 0.2547, 0.3479], ["In", 0.2573, 0.0056, 0.3497], ["Al", 0.0015, 0.7502, 0.3496], ["In", 0.2488, 0.5066, 0.3501], ["Al", 0.5025, 0.2473, 0.3481], ["In", 0.7457, 0.9959, 0.3514], ["Al", 0.5004, 0.7537, 0.3496], ["In", 0.7556, 0.5051, 0.3483], ["As", 0.1142, 0.125, 0.3054], ["As", 0.3858, 0.375, 0.3054], ["As", 0.1142, 0.625, 0.3054], ["As", 0.3858, 0.875, 0.3054], ["As", 0.6142, 0.125, 0.3054], ["As", 0.8858, 0.375, 0.3054], ["As", 0.6142, 0.625, 0.3054], ["As", 0.8858, 0.875, 0.3054], ["Al", 0.0, 0.0, 0.2618], ["In", 0.25, 0.25, 0.2618], ["Al", 0.0, 0.5, 0.2618], ["In", 0.25, 0.75, 0.2618], ["Al", 0.5, 0.0, 0.2618], ["In", 0.75, 0.25, 0.2618], ["Al", 0.5, 0.5, 0.2618], ["In", 0.75, 0.75, 0.2618], ["As", 0.1142, 0.375, 0.2182], ["As", 0.3858, 0.125, 0.2182], ["As", 0.1142, 0.875, 0.2182], ["As", 0.3858, 0.625, 0.2182], ["As", 0.6142, 0.375, 0.2182], ["As", 0.8858, 0.125, 0.2182], ["As", 0.6142, 0.875, 0.2182], ["As", 0.8858, 0.625, 0.2182], ["Al", 0.0, 0.25, 0.1745], ["In", 0.25, 0.0, 0.1745], ["Al", 0.0, 0.75, 0.1745], ["In", 0.25, 0.5, 0.1745], ["Al", 0.5, 0.25, 0.1745], ["In", 0.75, 0.0, 0.1745], ["Al", 0.5, 0.75, 0.1745], ["In", 0.75, 0.5, 0.1745], ["As", 0.1142, 0.125, 0.1309], ["As", 0.3858, 0.375, 0.1309], ["As", 0.1142, 0.625, 0.1309], ["As", 0.3858, 0.875, 0.1309], ["As", 0.6142, 0.125, 0.1309], ["As", 0.8858, 0.375, 0.1309], ["As", 0.6142, 0.625, 0.1309], ["As", 0.8858, 0.875, 0.1309], ["Al", 0.0037, 0.9968, 0.0883], ["In", 0.2543, 0.2456, 0.0892], ["Al", 0.0003, 0.4994, 0.0906], ["In", 0.2539, 0.7476, 0.0834], ["Al", 0.502, 0.9986, 0.0859], ["In", 0.7369, 0.2563, 0.0861], ["Al", 0.4974, 0.4979, 0.084], ["In", 0.7518, 0.7497, 0.0867], ["As", 0.116, 0.3772, 0.0504], ["As", 0.3841, 0.1231, 0.0449], ["As", 0.112, 0.8765, 0.0396], ["As", 0.3779, 0.6121, 0.0358], ["As", 0.5977, 0.3685, 0.0375], ["As", 0.8794, 0.1177, 0.05], ["As", 0.6151, 0.8653, 0.0376], ["As", 0.8924, 0.6193, 0.047], ["Al", 0.9842, 0.2601, 0.013], ["In", 0.2542, 0.0009, 0.9978], ["Al", 0.0097, 0.7289, 0.9999], ["In", 0.2085, 0.4925, 0.9922], ["Al", 0.4317, 0.2695, 0.993], ["In", 0.7655, 0.9899, 0.0003], ["Al", 0.5393, 0.6975, 0.9979], ["In", 0.7662, 0.485, 0.0041], ["Al", 0.2966, 0.1653, 0.6242], ["Al", 0.0413, 0.6169, 0.5941], ["O", 0.7386, 0.2055, 0.7683], ["O", 0.5243, 0.5431, 0.5342], ["O", 0.8323, 0.6686, 0.7674], ["O", 0.7373, 0.316, 0.8483], ["O", 0.5004, 0.1918, 0.9576], ["Al", 0.7127, 0.5712, 0.6474], ["Ga", 0.6098, 0.6333, 0.5059], ["O", 0.9187, 0.6994, 0.88], ["Al", 0.1933, 0.7999, 0.7968], ["Al", 0.2582, 0.2922, 0.7723], ["O", 0.8103, 0.0599, 0.9495], ["O", 0.046, 0.3848, 0.674], ["O", 0.7918, 0.0429, 0.5331], ["Al", 0.1312, 0.1834, 0.4948], ["O", 0.269, 0.84, 0.8435], ["Al", 0.0936, 0.1682, 0.8633], ["Al", 0.4666, 0.4926, 0.8643], ["O", 0.1258, 0.6615, 0.9747], ["Al", 0.1045, 0.363, 0.6239], ["O", 0.5576, 0.0935, 0.7276], ["O", 0.9839, 0.9679, 0.7433], ["Al", 0.5216, 0.0508, 0.5873], ["O", 0.7652, 0.3449, 0.6193], ["O", 0.2725, 0.5201, 0.5068], ["Al", 0.117, 0.9218, 0.7366], ["Al", 0.3478, 0.5044, 0.7262], ["Al", 0.9324, 0.4787, 0.678], ["O", 0.7697, 0.5774, 0.8395], ["O", 0.7565, 0.9759, 0.766], ["O", 0.3442, 0.4473, 0.6773], ["O", 0.1367, 0.7718, 0.7426], ["O", 0.0093, 0.1578, 0.6725], ["Al", 0.4862, 0.11, 0.7757], ["Al", 0.9151, 0.8261, 0.6419], ["O", 0.3045, 0.3385, 0.9757], ["Al", 0.1418, 0.9048, 0.8641], ["Al", 0.1401, 0.0198, 0.5676], ["Al", 0.9994, 0.3363, 0.7917], ["Ga", 0.9315, 0.1429, 0.938], ["Al", 0.9335, 0.0416, 0.5171], ["O", 0.8765, 0.802, 0.6958], ["O", 0.6024, 0.4798, 0.6672], ["Al", 0.8534, 0.6726, 0.718], ["O", 0.4986, 0.9139, 0.8879], ["O", 0.2268, 0.6538, 0.6707], ["O", 0.1236, 0.6621, 0.5534], ["Al", 0.4849, 0.0172, 0.8536], ["Al", 0.5212, 0.3847, 0.7802], ["Al", 0.744, 0.9803, 0.8186], ["O", 0.8839, 0.3779, 0.4608], ["O", 0.8259, 0.3472, 0.5504], ["O", 0.8567, 0.5348, 0.6373], ["Ga", 0.1642, 0.742, 0.9294], ["Al", 0.6116, 0.6253, 0.928], ["O", 0.3582, 0.9313, 0.4707], ["O", 0.1411, 0.5091, 0.6144], ["O", 0.4304, 0.9653, 0.5486], ["O", 0.5353, 0.2422, 0.7969], ["Ga", 0.8615, 0.0885, 0.6613], ["O", 0.9763, 0.1103, 0.8878], ["O", 0.4156, 0.5489, 0.6177], ["O", 0.7434, 0.2192, 0.486], ["O", 0.8719, 0.5307, 0.943], ["Al", 0.0408, 0.6853, 0.8515], ["Al", 0.6836, 0.4577, 0.8532], ["O", 0.579, 0.0189, 0.4876], ["Al", 0.9464, 0.4014, 0.9439], ["O", 0.9092, 0.7673, 0.9657], ["Al", 0.1552, 0.5423, 0.79], ["O", 0.8194, 0.1131, 0.6084], ["O", 0.64, 0.4187, 0.7488], ["O", 0.2574, 0.2135, 0.8183], ["O", 0.4185, 0.3128, 0.5236], ["O", 0.5974, 0.5063, 0.8952], ["O", 0.1832, 0.2429, 0.7268], ["O", 0.5898, 0.5863, 0.4528], ["Ga", 0.4037, 0.0931, 0.9349], ["Al", 0.8108, 0.4713, 0.5873], ["O", 0.1865, 0.0594, 0.616], ["O", 0.5915, 0.1652, 0.555], ["Al", 0.8668, 0.2942, 0.5041], ["O", 0.1371, 0.1239, 0.4467], ["Al", 0.2697, 0.1251, 0.7127], ["Al", 0.4699, 0.4092, 0.6492], ["Al", 0.6094, 0.5377, 0.7179], ["O", 0.7266, 0.7006, 0.9095], ["Ga", 0.6952, 0.324, 0.6672], ["O", 0.5587, 0.4598, 0.8232], ["O", 0.7698, 0.6386, 0.4961], ["O", 0.5138, 0.3717, 0.599], ["O", 0.1619, 0.0437, 0.8458], ["O", 0.1738, 0.7382, 0.4858], ["O", 0.1414, 0.3911, 0.7894], ["Al", 0.1829, 0.2632, 0.9484], ["O", 0.5169, 0.7333, 0.9472], ["O", 0.5758, 0.7832, 0.5023], ["O", 0.0155, 0.5602, 0.4873], ["O", 0.3431, 0.1429, 0.7568], ["O", 0.5571, 0.0521, 0.6374], ["O", 0.2569, 0.1274, 0.9541], ["Al", 0.7139, 0.0961, 0.7308], ["O", 0.6384, 0.5948, 0.9791], ["O", 0.4069, 0.1284, 0.8799], ["Al", 0.5126, 0.1324, 0.6764], ["O", 0.2122, 0.0945, 0.5278], ["O", 0.3801, 0.3786, 0.8692], ["O", 0.2101, 0.9458, 0.7762], ["Al", 0.9055, 0.6428, 0.5184], ["O", 0.7798, 0.0008, 0.6952], ["O", 0.8131, 0.4135, 0.6999], ["Al", 0.4307, 0.839, 0.9248], ["O", 0.9603, 0.2751, 0.7464], ["O", 0.0187, 0.5812, 0.8129], ["O", 0.3733, 0.3889, 0.7625], ["O", 0.9947, 0.3004, 0.5993], ["O", 0.2321, 0.6548, 0.8104], ["O", 0.605, 0.0563, 0.8214], ["O", 0.7953, 0.1126, 0.8391], ["O", 0.954, 0.7797, 0.5229], ["O", 0.4049, 0.1563, 0.5906], ["Al", 0.7741, 0.9791, 0.5831], ["O", 0.0496, 0.1914, 0.9714], ["Al", 0.1335, 0.6521, 0.7094], ["O", 0.2303, 0.2921, 0.6268], ["O", 0.4754, 0.5743, 0.7324], ["O", 0.8887, 0.3533, 0.9904], ["O", 0.314, 0.7525, 0.9155], ["O", 0.9841, 0.5952, 0.7066], ["Al", 0.8665, 0.6741, 0.9296], ["Al", 0.093, 0.0405, 0.6571], ["Al", 0.1565, 0.5989, 0.5067], ["Al", 0.777, 0.7227, 0.8606], ["Al", 0.265, 0.0576, 0.8057], ["O", 0.1808, 0.0099, 0.6988], ["Al", 0.4806, 0.2644, 0.5645], ["O", 0.5385, 0.2815, 0.6714], ["O", 0.1105, 0.8784, 0.9131], ["O", 0.9963, 0.2562, 0.8347], ["O", 0.8741, 0.4226, 0.7879], ["Al", 0.8582, 0.2535, 0.593], ["O", 0.3884, 0.4012, 0.4471], ["O", 0.9159, 0.5638, 0.5645], ["Ga", 0.7966, 0.3376, 0.7475], ["O", 0.4076, 0.0184, 0.8094], ["O", 0.9773, 0.959, 0.6502], ["O", 0.39, 0.9481, 0.9582], ["O", 0.0074, 0.7214, 0.6272], ["O", 0.6296, 0.951, 0.5691], ["Al", 0.5562, 0.9063, 0.5268], ["O", 0.9812, 0.1928, 0.5088], ["Al", 0.8707, 0.2207, 0.865], ["O", 0.2082, 0.3043, 0.4848], ["Al", 0.8705, 0.566, 0.8], ["Al", 0.3077, 0.9717, 0.5194], ["O", 0.2069, 0.5501, 0.7404], ["O", 0.892, 0.2925, 0.9123], ["O", 0.7187, 0.6304, 0.6964], ["O", 0.3585, 0.1355, 0.6721], ["O", 0.6748, 0.5542, 0.5969], ["Al", 0.278, 0.549, 0.6404], ["O", 0.065, 0.8171, 0.8281], ["O", 0.7586, 0.1996, 0.691], ["O", 0.1995, 0.8937, 0.5459], ["Al", 0.6793, 0.2, 0.8177], ["Al", 0.2929, 0.698, 0.8632], ["Al", 0.0977, 0.7955, 0.5281], ["O", 0.9992, 0.0081, 0.5612], ["O", 0.4182, 0.6262, 0.8624], ["Al", 0.6706, 0.1169, 0.5142], ["Al", 0.5261, 0.5173, 0.5832], ["O", 0.1523, 0.6495, 0.8832], ["O", 0.8071, 0.8623, 0.6104], ["O", 0.0987, 0.3997, 0.9495], ["Al", 0.3201, 0.2498, 0.8665], ["O", 0.9712, 0.976, 0.4743], ["Al", 0.0469, 0.2651, 0.7056], ["Al", 0.8546, 0.9192, 0.7297], ["O", 0.753, 0.8481, 0.8384], ["O", 0.1894, 0.2451, 0.8938], ["Al", 0.3289, 0.3916, 0.496]]}, "definitions": "The barrier for holes is the channel's valence edge less the insulator's, and that for electrons is the insulator's conduction edge less the channel's. By our own rule, the glass's valence edge passes over one filled level for every 20 anions, which in oxides usually puts it 0.2 to 0.7 eV under the highest, and with nitrogen can put it further. Its conduction edge passes over up to as many empty levels that are spread over fewer than ten atoms.", "run_times": ["r²SCAN and HSE06 on the channel's crystal in our DFT code (8 atoms): 322 s on 16 vCPUs (Intel Xeon).", "melt, quench and vibrations of the glass with PET-MAD, 6 runs (125 atoms): 2,882 to 3,469 s each on 4 vCPUs (AMD EPYC).", "r²SCAN relaxation of the glass in our DFT code, 6 runs (125 atoms): 82 to 259 s each on 16 vCPUs (AMD EPYC).", "levels of the glass in our DFT code, once with HSE06 and twice with dielectric-dependent PBE0, 6 runs (125 atoms): 186 to 327 s each on 16 vCPUs (AMD EPYC).", "melt and quench of the insulator on the channel with PET-MAD, 10 runs (270 atoms): 1,144 to 2,047 s each on 16 vCPUs (AMD EPYC).", "r²SCAN relaxation of the stack in our DFT code, 10 runs (270 atoms): 190 to 489 s each on 16 vCPUs (AMD EPYC, Intel Xeon)."]}